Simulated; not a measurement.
{"formula": "Y3Sb2S", "space_group": "Immm", "property": "Mössbauer parameters", "of": {"nucleus": "121Sb"}, "method": {"name": "r²SCAN+rVV10", "program": "dft", "known_error": "In our tests its isomer shifts missed 16 measured ones by 0.5 mm/s on average, and its quadrupole couplings missed 83 measured ones of various elements, three of them Sb's, by 10% in the median."}, "notes": ["The parameters are for atoms at rest. Velocities are for the γ ray of 37.13 keV. The coupling is eQVzz, for the ground level's tabulated quadrupole moment Q of −543 mb (Stone, IAEA, INDC(NDS)-0833, 2021).", "The isomer shift is against InSb, from the density at the nucleus by a straight line that is fitted to the measured shifts of 16 sites. In our tests that line put InSb itself at +0.47 mm/s, and not at zero. How well it ranks similar crystals hasn't been tested.", "Spin–orbit coupling is left out, which can move the gradients at and beside Sb. In our tests it moved some heavy elements' by next to nothing, and Bi's in Bi₂Se₃ by over half."], "caution": "Some of these results are doubtful; see the notes after them.", "values": {"sites": {"Sb": {"isomer_shift_mm_per_s": 1.59, "quadrupole_coupling_mm_per_s": 0.49, "Vzz_1e21_V_per_m2": -1.12, "asymmetry": 0.72, "Vzz_axis": "along a"}}}, "structure": {"cell": {"a": 4.205, "b": 6.013, "c": 12.668}, "sites": [["Y", "2a", 0, 0, 0], ["Y", "4i", 0, 0, 0.3457], ["Sb", "4j", 0.5, 0, 0.1708], ["S", "2d", 0.5, 0, 0.5]], "relaxed_in": "r²SCAN+rVV10", "starting_structure": "a calculated one from the Alexandria database"}, "ground_state": {"method": "r²SCAN+rVV10", "program": "dft", "energy_above_hull_meV_per_atom": 41, "magnetic_order": "none"}, "notes_on_the_results": {"notes": ["At Sb, a coarser mesh of k-points changes the quadrupole coupling by 0.04 mm/s.", "By Löwdin's projections, Sb's valence shell holds 1.50 s and 4.00 p electrons, of which the p orbital along the axis of Vzz holds 1.33 electrons, and the two across it 1.33 each on average. These counts move charge from anions to cations, so they compare only between sites with like neighbours, and to about 0.03 electron. In our tests an imbalance of under 0.2 electron followed the gradient poorly. In a few test crystals an s electron was worth about −19 mm/s of shift, and a p electron +1."]}, "run_times": {"this_property": ["r²SCAN+rVV10 single point with electric field gradients, 2 runs (6 atoms): 6 s (1,125 k-points) and 10 s (2,560 k-points) on 16 vCPUs (AMD EPYC).", "r²SCAN+rVV10 single point (6 atoms, 540 k-points): 31 s on 4 vCPUs (Intel Xeon).", "Together these used 6.3 vCPU-minutes."]}}